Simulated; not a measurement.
{"fragment": "SiH2Cl", "formula": "SiH2Cl", "covered_by": "Cl*, 14 in the cell, or 8.8 a nm²", "face": "MnP-type RhSi(011)", "about": "Part of a network of reactions for the thermal atomic layer deposition of RhSi on itself. The slab was cut from the crystal at rev-vdW-DF2's lattice (a = 5.570, b = 3.107, c = 6.393 Å), and is 7.0 Å thick, with its lowest 50% of atoms held and Si outermost. In rev-vdW-DF2 it had the lowest surface energy of 38 endings of 9 low-index faces that aren't polar, each in its smallest cell, at chemical potentials midway between those of the film's equilibria with its two neighbouring solids. In rev-vdW-DF2's tests of this slab with Cl, CO and an adatom, a finer k-mesh than the energies' moved an energy of adsorption by up to 0.02 eV (1.2%), and more held layers by 0.05 eV (3.8%), where the percentages are of those energies' mean size. The film is taken to be this form of the crystal, though it may grow in another, or be amorphous.", "method": "Plane-wave PAW DFT in our DFT code. rev-vdW-DF2 made the structures and vibrations, from starts that learned potentials proposed, and r²SCAN+rVV10, optB88-vdW and RPBE are single points on those structures. optB88-vdW is close kin to rev-vdW-DF2, so their agreement shows little. RPBE has no dispersion, so it binds large fragments too weakly, to the slab and to each other. A star marks what is adsorbed. Energies are electronic, with no zero-point energy unless they say so. PET-MAD ran with D3 dispersion. The slab is Rh48Si48, with its lowest 48 atoms held, in a cell of 1.58 nm² by 22.5 Å, with a dipole correction. Its k-mesh is 2×2 shifted for structures and 2×2 shifted for energies, which are extrapolated from a Gaussian smearing of 0.2 eV. Each energy had a search for lower electronic states. rev-vdW-DF2's also tested for a magnet, and the other methods have spin only where it found one. In a bond or a structure the slab's atoms are marked (s) and the layer's (l), and z is from the slab's highest atom under the layer alone. Atoms count as bonded within 1.22 times the sum of their covalent radii plus 0.1 Å, and hollows of different stacking aren't told apart. Wavenumbers are with the slab held still, so by the reduced mass the stretch of a bond to one of its atoms is too low, by up to about half where that atom is much the lighter. The layer is held still too, so the stretch of a heavy atom's bond to one of its light atoms can be several times too low. The layer's copies are spectators, and whatever the equation names is added to them. Every structure has that same count, which stay whole on the slab but are arranged anew, and its energy is taken against the layer alone, as its own search arranged it, which needn't be the lowest way. What is added can squeeze the spectators into the rest of a small cell, which can cost more than on a wide face at this coverage. Only a metal atom that is added, bare or in a complex, may bond to spectators, and not if one of its ligands is their like. Any other bond to one counts as another species, and so as another step. Whether such a layer would form, or last at a process's temperature, isn't tested here.", "the_layer_alone_in_rev-vdW-DF2": {"copies_by_their_bonds": {"Cl to 1 Si": 8, "Cl to 2 Rh": 6}}, "known_errors": ["Against 9 binding energies of H, O and small molecules on Ru, Rh and Ir, derived from measurements, the mean absolute error was 0.33 eV (29% of the mean size) in rev-vdW-DF2, 0.49 (43%) in r²SCAN+rVV10, 0.33 (29%) in optB88-vdW and 0.29 (25%) in RPBE. In rev-vdW-DF2, all of them were too strong. RPBE's error is mostly that of NH₃ and two alkanes, which it binds too weakly or not at all. In rev-vdW-DF2, 7 differences between them of over 0.2 eV (0.61 on average) were 25% off, and 100% had the right sign. So rev-vdW-DF2 missed our pass mark (0.2 eV and 25%, with differences under 50% off and 85% right in sign). Trends between faces are barely tested. No measured case had a halogen, a precursor or a large ligand, or was on Mo or a compound.", "That check is of clean faces. Among spectators only two values were checked, water's binding among O on Ru and CO's barrier to burning among O on Rh (with 0.44 of a layer, against the measured 0.5), and the mean absolute error was 0.18 eV (20% of the mean size) in rev-vdW-DF2, 0.33 (37%) in r²SCAN+rVV10, 0.18 (21%) in optB88-vdW and 0.27 (30%) in RPBE. These are too few for a pass.", "A lower arrangement may exist. A fragment that is no step's reactant has seldom had such a start.", "Of 161 random states and tops on covered faces, a search twice as long from another seed found one lower by over 0.1 eV for 29 (18%), by 1.12 eV at most, and only a higher one for 25. It found one for 1 of the 2 that had none.", "In 14 random cases with no spin in the narrower cells, VASP's r²SCAN+rVV10 gave the saddles' heights over their two ends within 0.008 eV of this program's on average (1.0% of their mean size), and 0.04 eV at worst."], "search": "The learned potential PET-MAD relaxed 64 starts, and then 32 changes to the lowest. Some were set aside, as it bonded to a spectator (24 starts). Another learned potential relaxed the lowest again. DFT relaxed 5 of the proposed structures.", "reaction": "SiH4(g) + HCl(g) → SiH2Cl* + 1.5 H2(g)", "its_energy_eV": {"covered": {"rev-vdW-DF2": -1.51, "r²SCAN+rVV10": -1.59, "optB88-vdW": -1.37, "RPBE": 0.12, "range": "1.71 eV, 149% of their mean size (0.22 eV without RPBE)", "signs": "differ, but only by RPBE's"}, "clean": {"rev-vdW-DF2": -2.17, "r²SCAN+rVV10": -2.31, "optB88-vdW": -2.09, "RPBE": -1.35}}, "rise_from_the_clean_face_eV": {"rev-vdW-DF2": 0.65, "r²SCAN+rVV10": 0.72, "optB88-vdW": 0.72, "RPBE": 1.47, "range": "0.82 eV, 92% of their mean size (0.07 eV without RPBE)", "signs": "agree"}, "in_rev-vdW-DF2": {"bonded": "Si to 2 Rh; H to 1 Rh; Cl to 1 Si", "bonded_on_the_clean_face": "Si to 2 Rh; H to 1 Rh; Cl to 1 Si", "bonds_to_the_slab_Å": {"Si1–Rh(s)": [2.32, 2.5], "H3–Rh(s)": [1.84], "Cl4–Si(s)": [2.28]}, "own_bonds_Å": {"Si1–H2": 1.47, "Si1–H3": 1.6, "Si1–Cl4": 2.31}, "bader_charge_e": 0.2, "bader_charges_e": {"Si1": 1.97, "H2": -0.58, "H3": -0.5, "Cl4": -0.68}, "work_function_eV": {"the_layer_alone": 6.07, "with_it": 5.79}, "to_the_nearest_spectators_Å": ["H3–Cl(l) 2.67", "Cl4–Cl(l) 3.21", "Si1–Cl(l) 3.25"], "structure_Å": "Si1 0.00 0.00 1.04; H2 0.35 0.79 2.23; H3 -1.60 -0.06 1.00; Cl4 0.36 -2.07 1.98; Rh(s) 0.93 -0.31 -1.06; Rh(s) -1.68 0.71 -0.67; Si(s) 0.70 -2.60 -0.21; Cl(l) -4.03 0.21 2.08; Cl(l) -2.60 -2.86 1.01; Cl(l) 3.09 0.05 2.05"}, "doubts": ["Some of these results are doubtful; see the notes after them."], "notes_on_the_results": {"doubts": ["In rev-vdW-DF2 1 of 5 starts of SiH2Cl* didn't stay as they were. The lowest of those became SiH2* + Cl*, 0.17 eV above the given state, which may be short-lived.", "In rev-vdW-DF2 1 of 5 starts of SiH2Cl* on the clean face didn't stay as they were. The lowest of those became SiH2* + Cl*, 0.11 eV below the given state, which may be short-lived."]}, "run_times": ["a search for a fragment's layers with the learned potential PET-MAD (116 atoms): 2,883 s on 16 vCPUs (AMD EPYC).", "anneals by molecular dynamics, and relaxations with a learned potential, and not DFT (110 atoms): 41 s on one shared H100.", "relaxations with a learned potential, and not DFT, 2 runs (110 to 114 atoms): 1 s each on one shared H100.", "rev-vdW-DF2 relaxation of a slab in our DFT code, 10 runs (110 to 114 atoms): 76 to 331 s each on 16 vCPUs (AMD EPYC, Intel Xeon).", "rev-vdW-DF2 single point on a slab in our DFT code, with a search for lower electronic states, 3 runs (110 to 114 atoms): 50 to 265 s each on 16 vCPUs (AMD EPYC).", "a search for a fragment's poses with the learned potential PET-MAD (100 atoms): 187 s on 16 vCPUs (AMD EPYC).", "a search for a fragment's poses among spectators with the learned potential PET-MAD (114 atoms): 327 s on 16 vCPUs (AMD EPYC).", "r²SCAN+rVV10 single point on a slab in our DFT code, with a search for lower electronic states, 2 runs (110 to 114 atoms): 161 to 178 s each on 16 vCPUs (AMD EPYC).", "optB88-vdW single point on a slab in our DFT code, with a search for lower electronic states, 2 runs (110 to 114 atoms): 41 to 42 s each on 16 vCPUs (AMD EPYC).", "RPBE single point on a slab in our DFT code, with a search for lower electronic states, 2 runs (110 to 114 atoms): 19 to 32 s each on 16 vCPUs (AMD EPYC).", "rev-vdW-DF2 force constants of an adsorbate by finite differences in our DFT code (114 atoms): 1,465 s on 16 vCPUs (Intel Xeon)."]}